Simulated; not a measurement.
{"series": "Core levels after adsorption of SiH3(NMe2) on metals with adsorbed O", "what_changes": "the metal, with its usual cover of O", "about": "These values are gathered from the members' own records, and the series may have further members that aren't given here. A pair of members is compared in the methods that have both. The methods disagree on it if two put it in opposite orders, each by more than any stated margin, and it's otherwise too close to tell if one is within that margin. Signs are counted likewise. A percentage is null where the mean size is within the margin. Agreement between methods doesn't show that they're right.", "quantities": [{"quantity": "Si 2p3/2 binding energy from the Fermi level, in eV", "methods_and_checks": ["Plane-wave PAW DFT in VASP 6.6.1, as the difference of total energies with and without a core hole, corrected on a surface for the hole's periodic images. Each functional takes the same structure, which r²SCAN+rVV10 in our DFT code relaxed, mostly from a learned potential's proposal. Each element's binding energies are tied to one measured line, so the functionals' agreement on their size shows little, and it's their changes between members that test them. The runs have a frozen core, and on our test molecules r²SCAN's 2p shifts of Al, Si, P and S were on average 6 to 7% larger than all-electron PySCF's, by up to 0.6 eV, and some metals' were off by as large a share or more. A small shift whose initial- and final-state parts nearly cancel can be off by a larger one. A member with unlike atoms of an element gives the sort that its note names. Unless the quantity names an element, that atom can be of another element from one member to the next, as the one that binds comes first. Outside metals each face has its own zero, its vacuum level, so a change of binding energy between faces includes that of their potentials, and spectra wouldn't show it as it stands. Members can differ in their site and coverage, and their own records have the known errors."], "members": [{"member": "Mo(110), with half a layer of O in threefold hollows (2×1)", "note": "2p3/2 of Si in SiH3(NMe2), bonded to 3 H and N; its sort is unchecked against measurements", "r²SCAN": 100.74, "RPBE": 100.74, "PBEsol": 100.67}, {"member": "Ru(0001), with a quarter layer of O in hcp hollows (2×2)", "note": "2p3/2 of Si in SiH3(NMe2), bonded to 3 H and N; its sort is unchecked against measurements", "r²SCAN": 100.79, "RPBE": 100.81, "PBEsol": 100.68}, {"member": "Ir(111), with a quarter layer of O in fcc hollows (2×2)", "note": "2p3/2 of Si in SiH3(NMe2), bonded to 3 H and N; its sort is unchecked against measurements", "r²SCAN": 100.61, "RPBE": 100.68, "PBEsol": 100.56}], "agreement": {"margin": 0.1, "all methods": {"on_each_member's_sign": {"agree": 3, "disagree": 0}, "on_each_pair's_order": {"agree": 1, "disagree": 0, "too_close_to_tell": 2}}, "RPBE against r²SCAN": {"on_each_member's_sign": {"agree": 3, "disagree": 0}, "on_each_pair's_order": {"agree": 1, "disagree": 0, "too_close_to_tell": 2}, "mean_difference": 0.03, "mean_absolute_difference_as_percent_of_the_mean_size": 0.0, "mean_absolute_difference_in_changes_between_members_as_percent_of_their_mean_size": 38.9}, "PBEsol against r²SCAN": {"on_each_member's_sign": {"agree": 3, "disagree": 0}, "on_each_pair's_order": {"agree": 2, "disagree": 0, "too_close_to_tell": 1}, "mean_difference": -0.0767, "mean_absolute_difference_as_percent_of_the_mean_size": 0.1, "mean_absolute_difference_in_changes_between_members_as_percent_of_their_mean_size": 33.3}}}, {"quantity": "shift from free SiH3(NMe2)'s Si bonded to 3 H and N, in eV", "methods_and_checks": ["Plane-wave PAW DFT in VASP 6.6.1, as the difference of total energies with and without a core hole, corrected on a surface for the hole's periodic images. Each functional takes the same structure, which r²SCAN+rVV10 in our DFT code relaxed, mostly from a learned potential's proposal. Each element's binding energies are tied to one measured line, so the functionals' agreement on their size shows little, and it's their changes between members that test them. The runs have a frozen core, and on our test molecules r²SCAN's 2p shifts of Al, Si, P and S were on average 6 to 7% larger than all-electron PySCF's, by up to 0.6 eV, and some metals' were off by as large a share or more. A small shift whose initial- and final-state parts nearly cancel can be off by a larger one. A member with unlike atoms of an element gives the sort that its note names. Unless the quantity names an element, that atom can be of another element from one member to the next, as the one that binds comes first. Outside metals each face has its own zero, its vacuum level, so a change of binding energy between faces includes that of their potentials, and spectra wouldn't show it as it stands. Members can differ in their site and coverage, and their own records have the known errors."], "members": [{"member": "Mo(110), with half a layer of O in threefold hollows (2×1)", "note": "2p3/2 of Si in SiH3(NMe2), bonded to 3 H and N; counted from free SiH3(NMe2)'s Si bonded to 3 H and N; its sort is unchecked against measurements", "r²SCAN": -0.88, "RPBE": -1.01, "PBEsol": -0.86}, {"member": "Ru(0001), with a quarter layer of O in hcp hollows (2×2)", "note": "2p3/2 of Si in SiH3(NMe2), bonded to 3 H and N; counted from free SiH3(NMe2)'s Si bonded to 3 H and N; its sort is unchecked against measurements", "r²SCAN": -0.7, "RPBE": -0.83, "PBEsol": -0.7}, {"member": "Ir(111), with a quarter layer of O in fcc hollows (2×2)", "note": "2p3/2 of Si in SiH3(NMe2), bonded to 3 H and N; counted from free SiH3(NMe2)'s Si bonded to 3 H and N; its sort is unchecked against measurements", "r²SCAN": -0.39, "RPBE": -0.51, "PBEsol": -0.38}], "agreement": {"margin": 0.1, "all methods": {"on_each_member's_sign": {"agree": 3, "disagree": 0}, "on_each_pair's_order": {"agree": 3, "disagree": 0}}, "RPBE against r²SCAN": {"on_each_member's_sign": {"agree": 3, "disagree": 0}, "on_each_pair's_order": {"agree": 3, "disagree": 0}, "mean_difference": -0.127, "mean_absolute_difference_as_percent_of_the_mean_size": 19.3, "mean_absolute_difference_in_changes_between_members_as_percent_of_their_mean_size": 2.0}, "PBEsol against r²SCAN": {"on_each_member's_sign": {"agree": 3, "disagree": 0}, "on_each_pair's_order": {"agree": 3, "disagree": 0}, "mean_difference": 0.01, "mean_absolute_difference_as_percent_of_the_mean_size": 1.5, "mean_absolute_difference_in_changes_between_members_as_percent_of_their_mean_size": 4.1}}}, {"quantity": "N 1s binding energy from the Fermi level, in eV", "methods_and_checks": ["Plane-wave PAW DFT in VASP 6.6.1, as the difference of total energies with and without a core hole, corrected on a surface for the hole's periodic images. Each functional takes the same structure, which r²SCAN+rVV10 in our DFT code relaxed, mostly from a learned potential's proposal. Each element's binding energies are tied to one measured line, so the functionals' agreement on their size shows little, and it's their changes between members that test them. The runs have a frozen core, and on our test molecules r²SCAN's 2p shifts of Al, Si, P and S were on average 6 to 7% larger than all-electron PySCF's, by up to 0.6 eV, and some metals' were off by as large a share or more. A small shift whose initial- and final-state parts nearly cancel can be off by a larger one. A member with unlike atoms of an element gives the sort that its note names. Unless the quantity names an element, that atom can be of another element from one member to the next, as the one that binds comes first. Outside metals each face has its own zero, its vacuum level, so a change of binding energy between faces includes that of their potentials, and spectra wouldn't show it as it stands. Members can differ in their site and coverage, and their own records have the known errors."], "members": [{"member": "Mo(110), with half a layer of O in threefold hollows (2×1)", "note": "1s of N in SiH3(NMe2), bonded to 2 C and Si; its sort is unchecked against measurements", "r²SCAN": 398.64, "RPBE": 398.71, "PBEsol": 398.76}, {"member": "Ru(0001), with a quarter layer of O in hcp hollows (2×2)", "note": "1s of N in SiH3(NMe2), bonded to 2 C and Si, and to Ru of the surface; its sort is unchecked against measurements", "r²SCAN": 399.07, "RPBE": 399.12, "PBEsol": 399.2}, {"member": "Ir(111), with a quarter layer of O in fcc hollows (2×2)", "note": "1s of N in SiH3(NMe2), bonded to 2 C and Si, and to Ir of the surface; its sort is unchecked against measurements", "r²SCAN": 399.07, "RPBE": 399.17, "PBEsol": 399.26}], "agreement": {"margin": 0.1, "all methods": {"on_each_member's_sign": {"agree": 3, "disagree": 0}, "on_each_pair's_order": {"agree": 2, "disagree": 0, "too_close_to_tell": 1}}, "RPBE against r²SCAN": {"on_each_member's_sign": {"agree": 3, "disagree": 0}, "on_each_pair's_order": {"agree": 2, "disagree": 0, "too_close_to_tell": 1}, "mean_difference": 0.0733, "mean_absolute_difference_as_percent_of_the_mean_size": 0.0, "mean_absolute_difference_in_changes_between_members_as_percent_of_their_mean_size": 11.6}, "PBEsol against r²SCAN": {"on_each_member's_sign": {"agree": 3, "disagree": 0}, "on_each_pair's_order": {"agree": 2, "disagree": 0, "too_close_to_tell": 1}, "mean_difference": 0.147, "mean_absolute_difference_as_percent_of_the_mean_size": 0.0, "mean_absolute_difference_in_changes_between_members_as_percent_of_their_mean_size": 16.3}}}, {"quantity": "shift from free SiH3(NMe2)'s N bonded to 2 C and Si, in eV", "methods_and_checks": ["Plane-wave PAW DFT in VASP 6.6.1, as the difference of total energies with and without a core hole, corrected on a surface for the hole's periodic images. Each functional takes the same structure, which r²SCAN+rVV10 in our DFT code relaxed, mostly from a learned potential's proposal. Each element's binding energies are tied to one measured line, so the functionals' agreement on their size shows little, and it's their changes between members that test them. The runs have a frozen core, and on our test molecules r²SCAN's 2p shifts of Al, Si, P and S were on average 6 to 7% larger than all-electron PySCF's, by up to 0.6 eV, and some metals' were off by as large a share or more. A small shift whose initial- and final-state parts nearly cancel can be off by a larger one. A member with unlike atoms of an element gives the sort that its note names. Unless the quantity names an element, that atom can be of another element from one member to the next, as the one that binds comes first. Outside metals each face has its own zero, its vacuum level, so a change of binding energy between faces includes that of their potentials, and spectra wouldn't show it as it stands. Members can differ in their site and coverage, and their own records have the known errors."], "members": [{"member": "Mo(110), with half a layer of O in threefold hollows (2×1)", "note": "1s of N in SiH3(NMe2), bonded to 2 C and Si; counted from free SiH3(NMe2)'s N bonded to 2 C and Si; its sort is unchecked against measurements", "r²SCAN": -0.6, "RPBE": -0.69, "PBEsol": -0.59}, {"member": "Ru(0001), with a quarter layer of O in hcp hollows (2×2)", "note": "1s of N in SiH3(NMe2), bonded to 2 C and Si, and to Ru of the surface; counted from free SiH3(NMe2)'s N bonded to 2 C and Si; its sort is unchecked against measurements", "r²SCAN": -0.06, "RPBE": -0.17, "PBEsol": -0.01}, {"member": "Ir(111), with a quarter layer of O in fcc hollows (2×2)", "note": "1s of N in SiH3(NMe2), bonded to 2 C and Si, and to Ir of the surface; counted from free SiH3(NMe2)'s N bonded to 2 C and Si; its sort is unchecked against measurements", "r²SCAN": 0.44, "RPBE": 0.33, "PBEsol": 0.48}], "agreement": {"margin": 0.1, "all methods": {"on_each_member's_sign": {"agree": 2, "disagree": 0, "too_close_to_tell": 1}, "on_each_pair's_order": {"agree": 3, "disagree": 0}}, "RPBE against r²SCAN": {"on_each_member's_sign": {"agree": 2, "disagree": 0, "too_close_to_tell": 1}, "on_each_pair's_order": {"agree": 3, "disagree": 0}, "mean_difference": -0.103, "mean_absolute_difference_as_percent_of_the_mean_size": 28.2, "mean_absolute_difference_in_changes_between_members_as_percent_of_their_mean_size": 1.9}, "PBEsol against r²SCAN": {"on_each_member's_sign": {"agree": 2, "disagree": 0, "too_close_to_tell": 1}, "on_each_pair's_order": {"agree": 3, "disagree": 0}, "mean_difference": 0.0333, "mean_absolute_difference_as_percent_of_the_mean_size": 9.1, "mean_absolute_difference_in_changes_between_members_as_percent_of_their_mean_size": 3.8}}}, {"quantity": "C 1s binding energy from the Fermi level, in eV", "methods_and_checks": ["Plane-wave PAW DFT in VASP 6.6.1, as the difference of total energies with and without a core hole, corrected on a surface for the hole's periodic images. Each functional takes the same structure, which r²SCAN+rVV10 in our DFT code relaxed, mostly from a learned potential's proposal. Each element's binding energies are tied to one measured line, so the functionals' agreement on their size shows little, and it's their changes between members that test them. The runs have a frozen core, and on our test molecules r²SCAN's 2p shifts of Al, Si, P and S were on average 6 to 7% larger than all-electron PySCF's, by up to 0.6 eV, and some metals' were off by as large a share or more. A small shift whose initial- and final-state parts nearly cancel can be off by a larger one. A member with unlike atoms of an element gives the sort that its note names. Unless the quantity names an element, that atom can be of another element from one member to the next, as the one that binds comes first. Outside metals each face has its own zero, its vacuum level, so a change of binding energy between faces includes that of their potentials, and spectra wouldn't show it as it stands. Members can differ in their site and coverage, and their own records have the known errors."], "members": [{"member": "Mo(110), with half a layer of O in threefold hollows (2×1)", "note": "1s of C in SiH3(NMe2), bonded to 3 H and N; its own record has a doubt; its sort is unchecked against measurements. With a hole in every cell the work function is under 2 eV, so the species probably draws too many electrons.", "r²SCAN": 285.73, "RPBE": 285.8, "PBEsol": 285.67}, {"member": "Ru(0001), with a quarter layer of O in hcp hollows (2×2)", "note": "1s of C in SiH3(NMe2), bonded to 3 H and N; its sort is unchecked against measurements", "r²SCAN": 285.35, "RPBE": 285.36, "PBEsol": 285.26}, {"member": "Ir(111), with a quarter layer of O in fcc hollows (2×2)", "note": "1s of C in SiH3(NMe2), bonded to 3 H and N; its sort is unchecked against measurements", "r²SCAN": 285.06, "RPBE": 285.12, "PBEsol": 285.04}], "agreement": {"margin": 0.1, "all methods": {"on_each_member's_sign": {"agree": 3, "disagree": 0}, "on_each_pair's_order": {"agree": 3, "disagree": 0}}, "RPBE against r²SCAN": {"on_each_member's_sign": {"agree": 3, "disagree": 0}, "on_each_pair's_order": {"agree": 3, "disagree": 0}, "mean_difference": 0.0467, "mean_absolute_difference_as_percent_of_the_mean_size": 0.0, "mean_absolute_difference_in_changes_between_members_as_percent_of_their_mean_size": 9.0}, "PBEsol against r²SCAN": {"on_each_member's_sign": {"agree": 3, "disagree": 0}, "on_each_pair's_order": {"agree": 3, "disagree": 0}, "mean_difference": -0.0567, "mean_absolute_difference_as_percent_of_the_mean_size": 0.0, "mean_absolute_difference_in_changes_between_members_as_percent_of_their_mean_size": 10.4}}}, {"quantity": "shift from free SiH3(NMe2)'s C bonded to 3 H and N, in eV", "methods_and_checks": ["Plane-wave PAW DFT in VASP 6.6.1, as the difference of total energies with and without a core hole, corrected on a surface for the hole's periodic images. Each functional takes the same structure, which r²SCAN+rVV10 in our DFT code relaxed, mostly from a learned potential's proposal. Each element's binding energies are tied to one measured line, so the functionals' agreement on their size shows little, and it's their changes between members that test them. The runs have a frozen core, and on our test molecules r²SCAN's 2p shifts of Al, Si, P and S were on average 6 to 7% larger than all-electron PySCF's, by up to 0.6 eV, and some metals' were off by as large a share or more. A small shift whose initial- and final-state parts nearly cancel can be off by a larger one. A member with unlike atoms of an element gives the sort that its note names. Unless the quantity names an element, that atom can be of another element from one member to the next, as the one that binds comes first. Outside metals each face has its own zero, its vacuum level, so a change of binding energy between faces includes that of their potentials, and spectra wouldn't show it as it stands. Members can differ in their site and coverage, and their own records have the known errors."], "members": [{"member": "Mo(110), with half a layer of O in threefold hollows (2×1)", "note": "1s of C in SiH3(NMe2), bonded to 3 H and N; counted from free SiH3(NMe2)'s C bonded to 3 H and N; its own record has a doubt; its sort is unchecked against measurements. With a hole in every cell the work function is under 2 eV, so the species probably draws too many electrons.", "r²SCAN": -0.73, "RPBE": -0.77, "PBEsol": -0.71}, {"member": "Ru(0001), with a quarter layer of O in hcp hollows (2×2)", "note": "1s of C in SiH3(NMe2), bonded to 3 H and N; counted from free SiH3(NMe2)'s C bonded to 3 H and N; its sort is unchecked against measurements", "r²SCAN": -0.99, "RPBE": -1.1, "PBEsol": -0.98}, {"member": "Ir(111), with a quarter layer of O in fcc hollows (2×2)", "note": "1s of C in SiH3(NMe2), bonded to 3 H and N; counted from free SiH3(NMe2)'s C bonded to 3 H and N; its sort is unchecked against measurements", "r²SCAN": -0.77, "RPBE": -0.88, "PBEsol": -0.76}], "agreement": {"margin": 0.1, "all methods": {"on_each_member's_sign": {"agree": 3, "disagree": 0}, "on_each_pair's_order": {"agree": 2, "disagree": 0, "too_close_to_tell": 1}}, "RPBE against r²SCAN": {"on_each_member's_sign": {"agree": 3, "disagree": 0}, "on_each_pair's_order": {"agree": 2, "disagree": 0, "too_close_to_tell": 1}, "mean_difference": -0.0867, "mean_absolute_difference_as_percent_of_the_mean_size": 10.4, "mean_absolute_difference_in_changes_between_members_as_percent_of_their_mean_size": 26.9}, "PBEsol against r²SCAN": {"on_each_member's_sign": {"agree": 3, "disagree": 0}, "on_each_pair's_order": {"agree": 2, "disagree": 0, "too_close_to_tell": 1}, "mean_difference": 0.0133, "mean_absolute_difference_as_percent_of_the_mean_size": 1.6, "mean_absolute_difference_in_changes_between_members_as_percent_of_their_mean_size": 3.8}}}, {"quantity": "shift from the substrate's own line, of a surface atom that the species has changed, in eV", "methods_and_checks": ["Plane-wave PAW DFT in VASP 6.6.1, as the difference of total energies with and without a core hole, corrected on a surface for the hole's periodic images. Each functional takes the same structure, which r²SCAN+rVV10 in our DFT code relaxed, mostly from a learned potential's proposal. Each element's binding energies are tied to one measured line, so the functionals' agreement on their size shows little, and it's their changes between members that test them. The runs have a frozen core, and on our test molecules r²SCAN's 2p shifts of Al, Si, P and S were on average 6 to 7% larger than all-electron PySCF's, by up to 0.6 eV, and some metals' were off by as large a share or more. A small shift whose initial- and final-state parts nearly cancel can be off by a larger one. A member with unlike atoms of an element gives the sort that its note names. Unless the quantity names an element, that atom can be of another element from one member to the next, as the one that binds comes first. Outside metals each face has its own zero, its vacuum level, so a change of binding energy between faces includes that of their potentials, and spectra wouldn't show it as it stands. Members can differ in their site and coverage, and their own records have the known errors."], "members": [{"member": "Mo(110), with half a layer of O in threefold hollows (2×1)", "note": "3d5/2 of surface Mo bonded to H, O and 10 Mo; its sort is unchecked against measurements", "r²SCAN": 0.14, "RPBE": 0.1, "PBEsol": 0.09}, {"member": "Ru(0001), with a quarter layer of O in hcp hollows (2×2)", "note": "3d5/2 of surface Ru bonded to 9 Ru, and to N of the species; its sort is unchecked against measurements", "r²SCAN": -0.38, "RPBE": -0.35, "PBEsol": -0.31}, {"member": "Ir(111), with a quarter layer of O in fcc hollows (2×2)", "note": "4f7/2 of surface Ir bonded to 9 Ir, and to N of the species; its sort is unchecked against measurements", "r²SCAN": -0.41, "RPBE": -0.42, "PBEsol": -0.4}], "agreement": {"margin": 0.1, "all methods": {"on_each_member's_sign": {"agree": 2, "disagree": 0, "too_close_to_tell": 1}, "on_each_pair's_order": {"agree": 2, "disagree": 0, "too_close_to_tell": 1}}, "RPBE against r²SCAN": {"on_each_member's_sign": {"agree": 2, "disagree": 0, "too_close_to_tell": 1}, "on_each_pair's_order": {"agree": 2, "disagree": 0, "too_close_to_tell": 1}, "mean_difference": -0.00667, "mean_absolute_difference_as_percent_of_the_mean_size": 8.6, "mean_absolute_difference_in_changes_between_members_as_percent_of_their_mean_size": 12.7}, "PBEsol against r²SCAN": {"on_each_member's_sign": {"agree": 2, "disagree": 0, "too_close_to_tell": 1}, "on_each_pair's_order": {"agree": 2, "disagree": 0, "too_close_to_tell": 1}, "mean_difference": 0.01, "mean_absolute_difference_as_percent_of_the_mean_size": 14.0, "mean_absolute_difference_in_changes_between_members_as_percent_of_their_mean_size": 21.8}}}]}